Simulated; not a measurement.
{"property": "core-level binding energies and their shifts (XPS)", "surface": "α-cristobalite SiO₂(101) with 4.9 single silanols per nm²", "species": "What this step leaves on the surface.", "step": "β-hydride elimination, on α-cristobalite SiO₂(101) with 4.9 single silanols per nm²: first AlEt₃ monomer binds at O–H and loses Et as C₂H₆; and in this step the grafted group's Et gives a hydrogen to the central atom and leaves", "equation": "O–AlEt₂* → O–AlHEt* + CH₂=CH₂", "notation": "A star marks what is bound to the surface. The atoms before a grafted atom count the surface's hydrogens that its ligands have taken, and it may be bonded to more. Et is ethyl.", "molecules": ["AlEt₃, triethylaluminium"], "structure_from": "r²SCAN+rVV10 in our DFT code relaxed it, after a search with a learned potential. In that functional the step's energy is +1.42 eV, where a negative one is downhill. That doesn't show that the step occurs, and the product may have lower forms.", "series": ["Core levels after a step on α-cristobalite SiO₂(101) with 4.9 single silanols per nm²: first MEt₃ binds at O–H and loses Et as C₂H₆; and in this step the grafted group's Et gives a hydrogen to the central atom and leaves, changing the central atom M", "Core levels after a step on α-cristobalite SiO₂(101) with 4.9 single silanols per nm²: first AlL₃ binds at O–H and loses L as HL; and in this step the grafted group's L gives a hydrogen to the central atom and leaves, changing the ligand L", "Core levels after a step on α-cristobalite SiO₂(101) with 4.9 single silanols per nm²: first a precursor of Al binds at O–H and loses Et as C₂H₆; and in this step the grafted group's Et gives a hydrogen to the central atom and leaves, changing the rest of the precursor"], "slab": "The slab was cut from the bulk crystal, with two sheets of tetrahedra. Its lowest layers are held at the bulk's places, and their cut bonds are capped with H. Its top was annealed with the learned potential PET-MAD-S 1.6, and r²SCAN+rVV10 then chose among several forms. Here its cell has 64 O, 32 Si, 21 H, Al and 2 C in all, on 1.63 nm², which makes 0.61 of the added species per nm².", "definition": "A binding energy is the energy that takes one electron out of that atom's core shell, with the other electrons relaxed and the nuclei held, as in the main line of an X-ray photoelectron spectrum (XPS). It counts from the clean face's vacuum level, with the substrate's own lines held where they are on the clean face, as spectra are aligned in practice. A measured spectrum counts from the sample's Fermi level, and so lies several eV lower, so it's the distances between the lines here, the substrate's included, that compare with one. A shift is this line less the other, so that a positive one is a higher binding energy. Its initial-state part is the change in the depth of the shell's Kohn–Sham level without a hole, and its final-state part is the rest, which is negative where the hole is better screened. Satellites, multiplets and vibrations are left out.", "method": "Plane-wave PAW DFT in VASP 6.6.1, in r²SCAN, HSE06 and PBEsol, all on that one structure, with a cutoff of 450 eV, real-space projectors, Gaussian smearing of 0.05 eV, the Γ point, and the Coulomb kernel cut off across the vacuum. The PAW files are O, Si_GW, H, Al_GW and C. Each energy is the difference of two self-consistent total energies, with and without the hole (ΔSCF). The hole is spherical and has no spin, and the rest of the core is frozen. The runs have no spin. The electron leaves the slab. Our own classical correction turns the thin slab, with a hole in every cell, into a thick solid with one hole. It treats the hole as a charge in a layered dielectric (after Komsa and Pasquarello, Phys. Rev. Lett. 110, 095505, 2013), whose permittivity is the slab's own answer to a field in r²SCAN. With a hole the bands' fillings are held, with few or no empty bands, so VASP's warnings of too few bands and of their order are expected. The energy is minimised until a step gains under 3 meV, or for at most 16 steps (twice, if those still gain over 30), in PBEsol from the ground state's orbitals, and then in each other functional from the last one's. That aims at the state which grows out of the ground state, though where the hole pulls an empty level down, electrons can drift into it. Charges are Bader's, from critic2, and count the hole's own. They're only a rough guide to a shift, since a hole makes its atom's basin swell, and the border between two atoms of one element moves easily. So a species' gain of Bader electrons overstates what the hole draws from the slab, most of all where its atom is bonded to the surface. A bond here is a distance within about 0.4 Å of the sum of two covalent radii. For H that is 0.3 Å, so a line's fragment may be named without an H that bridges to the surface.", "scale": "The calculation gives only differences, so each functional is made to match one measured line of each element, which no shift depends on: Al 2p3/2 at 72.7 eV from the Fermi level in aluminium (as given by Preobrajenski et al., 2021), with HSE06 made to match r²SCAN on AlCl3 gas instead; C 1s at 290.84 eV in CH4 gas (as given by Wang and Chong, 2025); O 1s at 539.9 eV in H2O gas (as given by Ozaki et al., 2016); Si 2p3/2 at 107.1 eV in SiH4 gas (our estimate from the 107.3 eV that Ozaki et al., 2016 give for Si 2p, which we take for the doublet's centre). ", "known_errors": "Our lab check was on OH, water and small molecules on oxides, half of them on TiO₂. r²SCAN missed 14 measured shifts between two lines of one element in one sample by 0.30 eV on average, or 11% of their mean size (HSE06 by 0.31 eV and PBEsol by 0.29 eV), and by 1.1 at most, and had the right sign in 14 of the 14 of 0.2 eV or more. It missed 4 distances between lines of unlike elements by 0.34 eV on average, or 0.16% (HSE06 by 0.26 eV and PBEsol by 0.53 eV), and by 0.5 at most. That met our own marks. It had no case like this one, with such a species on this sort of substrate, so these values' errors may be larger. The scale of Al is set in a metallic crystal, and carries over to other materials less well. On such scales r²SCAN's binding energies of gases were off from measurements by -0.1 to +0.1 eV for Sn, -1.2 to -0.3 eV for Ti, -1.1 to -0.3 eV for Cr, +0.3 to +0.4 eV for Fe and +0.2 to +0.9 eV for Co (at most 0.3%), and no other element was tested. A distance between such a line and another element's has that error too, and shifts between like compounds should be surer. On the molecules by which we chose the PAW files, r²SCAN's shifts differed on average from those of all-electron PySCF, whose whole core relaxes, by 0.15 eV for Al (6%; 6 molecules; 0.09 eV in the final-state part alone), 0.05 eV for C (1%; 10 molecules; 0.03 eV in the final-state part alone), 0.03 eV for O (2%; 8 molecules; 0.05 eV in the final-state part alone) and 0.18 eV for Si (7%; 6 molecules; 0.11 eV in the final-state part alone). In tests on a few insulators and semiconductors, a line moved by 0.03 eV on average and 0.16 at most with the holes twice as far apart, at the same coverage (21 holes, in PBEsol); by 0.03 eV on average and 0.10 at most with a thicker slab (9 holes, in PBEsol); by 0.01 eV on average and 0.08 at most with a finer k-mesh (15 holes, in PBEsol); by 0.03 eV on average and 0.13 at most with a cutoff of 600 eV and exact projectors (9 holes, in r²SCAN). Between our thin slabs of one compound, the distance of the substrate's own lines from each other varies by up to about 0.4 eV (0.7 in SrTiO₃). No shift of a surface species from a free molecule was checked against measurements, and such a one also has the error of the face's vacuum level. The lines are for this coverage, and include the field of the species in the other cells. In three PBEsol tests outside metals, a quarter of the coverage moved a line by 0.14 to 0.37 eV, or 14 to 27% of the species' change to the vacuum level. A line also depends on its structure: bonds 0.02 Å shorter moved one molecule's Hf 4f by 0.22 eV.", "substrate": {"about": "Its own lines are of a hole on one atom near the clean slab's middle, which is only 4 Å under its outermost atoms, moved by their initial-state shifts to the mean of that element's atoms there.", "binding_energy_eV": {"Si 2p3/2": {"r²SCAN": 108.64, "HSE06": 108.69, "PBEsol": 108.4}, "O 1s": {"r²SCAN": 537.97, "HSE06": 537.95, "PBEsol": 537.94}}, "electronic_permittivity_in_the_slab's_middle_in_r²SCAN": 2.2, "change_of_the_vacuum_level_from_the_clean_face's_in_r²SCAN_eV": 0.06}, "lines": [{"line": "Al 2p3/2", "atom": "Al1", "which_is": "Al in C2H6Al, bonded to H and C, and to 2 O of the surface", "atoms_like_it_with_itself": 1, "bond_lengths_ang": {"H": [1.61], "C": [1.96], "surface O": [1.74, 1.99]}, "height_over_the_clean_face's_outermost_heavy_atom_ang": 0.9, "binding_energy_eV": {"r²SCAN": 79.2, "HSE06": 79.16, "PBEsol": 79.08}, "shifts": [{"from": "free AlEt3's Al bonded to 3 C", "eV": {"r²SCAN": 0.29, "HSE06": 0.29, "PBEsol": 0.2}, "initial-state_part_in_r²SCAN_eV": 0.78, "final-state_part_in_r²SCAN_eV": -0.49}], "in_r²SCAN": {"bader_charge_without_and_with_the_hole_e": [2.35, 2.52], "species'_gain_of_bader_electrons_with_the_hole": 0.26, "correction_for_the_hole's_images_already_included_eV": 2.16}}, {"line": "C 1s", "atom": "C2", "which_is": "C in C2H6Al, bonded to 2 H, C and Al", "atoms_like_it_with_itself": 1, "bond_lengths_ang": {"H": [1.1, 1.1], "C": [1.54], "Al": [1.96]}, "height_over_the_clean_face's_outermost_heavy_atom_ang": 2.2, "binding_energy_eV": {"r²SCAN": 288.86, "HSE06": 288.91, "PBEsol": 288.99}, "shifts": [{"from": "free AlEt3's C bonded to 2 H, C and Al", "eV": {"r²SCAN": -0.5, "HSE06": -0.48, "PBEsol": -0.49}, "initial-state_part_in_r²SCAN_eV": -0.05, "final-state_part_in_r²SCAN_eV": -0.45}], "in_r²SCAN": {"bader_charge_without_and_with_the_hole_e": [-0.62, -1.32], "species'_gain_of_bader_electrons_with_the_hole": 0.1, "correction_for_the_hole's_images_already_included_eV": 2.28}}, {"line": "C 1s", "atom": "C3", "which_is": "C in C2H6Al, bonded to 3 H and C", "atoms_like_it_with_itself": 1, "bond_lengths_ang": {"H": [1.09, 1.09, 1.09], "C": [1.54]}, "height_over_the_clean_face's_outermost_heavy_atom_ang": 1.8, "binding_energy_eV": {"r²SCAN": 289.64, "HSE06": 289.66, "PBEsol": 289.66}, "shifts": [{"from": "free AlEt3's C bonded to 3 H and C", "eV": {"r²SCAN": -0.7, "HSE06": -0.69, "PBEsol": -0.71}, "initial-state_part_in_r²SCAN_eV": -0.1, "final-state_part_in_r²SCAN_eV": -0.6}], "in_r²SCAN": {"bader_charge_without_and_with_the_hole_e": [0.05, -1.07], "species'_gain_of_bader_electrons_with_the_hole": 0.06, "correction_for_the_hole's_images_already_included_eV": 2.25}}, {"line": "O 1s", "atom": "O4", "which_is": "surface O bonded to H and Si, and to Al of the species", "atoms_like_it_with_itself": 1, "bond_lengths_ang": {"H": [0.97], "Si": [1.69], "species Al": [1.99]}, "height_over_the_clean_face's_outermost_heavy_atom_ang": -0.1, "binding_energy_eV": {"r²SCAN": 539.98, "HSE06": 539.96, "PBEsol": 539.86}, "shifts": [{"from": "the substrate's own line", "eV": {"r²SCAN": 2.01, "HSE06": 2.01, "PBEsol": 1.91}, "initial-state_part_in_r²SCAN_eV": 1.68, "final-state_part_in_r²SCAN_eV": 0.33}], "in_r²SCAN": {"bader_charge_without_and_with_the_hole_e": [-1.52, -0.92], "correction_for_the_hole's_images_already_included_eV": 2.05}}, {"line": "O 1s", "atom": "O5", "which_is": "surface O bonded to Si, and to Al of the species", "atoms_like_it_with_itself": 1, "bond_lengths_ang": {"Si": [1.59], "species Al": [1.74]}, "height_over_the_clean_face's_outermost_heavy_atom_ang": -0.4, "binding_energy_eV": {"r²SCAN": 536.65, "HSE06": 536.59, "PBEsol": 536.67}, "shifts": [{"from": "the substrate's own line", "eV": {"r²SCAN": -1.32, "HSE06": -1.36, "PBEsol": -1.27}, "initial-state_part_in_r²SCAN_eV": -1.19, "final-state_part_in_r²SCAN_eV": -0.13}], "in_r²SCAN": {"bader_charge_without_and_with_the_hole_e": [-1.63, -0.9], "correction_for_the_hole's_images_already_included_eV": 2.03}}], "agreement_of_the_functionals": {"shifts_whose_sign_they_agree_on": 5, "shifts_whose_sign_they_disagree_on": 0, "their_mean_span": "0.06 eV, or 7% of the shifts' mean size"}, "clean_face's_top_atoms'_binding_energies_in_r²SCAN_eV": ["O bonded to H and Si, 0.3 Å deep: 538.52", "O bonded to 2 Si, 1.3 Å deep: 538.13", "O bonded to 2 Si, 1.9 Å deep: 538.04", "O bonded to 2 Si, 2.9 Å deep: 537.98"], "structure": {"about": "In Å, with z along the outward normal. The atoms with lines are numbered, and the rest of the species and the slab's nearest atoms follow.", "cell_ang": [[12.857, 0.0, 0.0], [-2.052, 12.692, 0.0], [0.0, 0.0, 22.0]], "atoms": ["Al1 0.00 0.00 0.00", "C2 0.16 -1.39 1.37", "C3 -0.41 -2.74 0.93", "O4 1.77 -0.15 -0.91", "O5 -1.20 -0.34 -1.21", "H -0.03 1.57 0.33", "H -0.36 -3.50 1.72", "H -1.46 -2.66 0.64", "H 0.12 -3.15 0.07", "H 1.20 -1.51 1.69", "H -0.36 -1.05 2.27", "H 2.15 -1.03 -0.77", "Si -1.54 -0.99 -2.62", "H -1.17 2.55 -0.38", "Si 2.21 0.63 -2.34", "O 0.90 1.49 -2.65", "O -1.09 0.07 -3.78", "O 2.45 -0.54 -3.42", "O -0.72 -2.37 -2.82", "O 2.42 -3.41 -1.20", "O -1.83 3.13 -0.80", "O -3.09 -1.40 -2.85", "O 3.49 1.58 -2.17", "Si -0.30 1.48 -3.76", "O 0.63 -4.55 -2.85", "H 3.32 -3.50 -0.85", "O -1.90 -4.71 -2.18", "Si -0.85 -3.94 -3.13", "Si 2.17 -4.16 -2.64"]}, "run_times": ["the ground state of a slab in VASP, in PBEsol and then r²SCAN and then HSE06, with its answer to a field (120 atoms): 1,259 s on 16 vCPUs (AMD EPYC).", "a core hole of a slab in VASP, in PBEsol and then r²SCAN and then HSE06, 5 runs (120 atoms): 586 to 788 s each on 16 vCPUs (AMD EPYC)."]}